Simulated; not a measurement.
{"formula": "MnSO3", "space_group": "R-3", "property": "band gap", "method": {"name": "HSE06, without phonons or spin–orbit coupling", "program": "dft", "known_error": "We have no test on such salts of divalent manganese, and in our tests on ten ionic halides without moments, to which it gave 4 to 6 eV, HSE06 was 1.1 to 2.6 eV narrower than the measured band gap."}, "notes": ["Whether the gap is direct is judged in the zone of the magnetic cell, which is twice as large as the crystal's primitive cell and folds its bands.", "Excitations within a partly filled d shell can absorb light far below this gap.", "The remaining notes are on the crystal's structure and ground state.", "r²SCAN+U can choose the wrong magnetic order, or give one to a crystal that really has none."], "structure": {"cell": {"a": 12.96, "c": 8.009}, "sites": [["Mn", "18f", 0.0458, 0.2704, 0.0895], ["S", "18f", 0.0148, 0.1707, 0.6951], ["O", "18f", 0.0136, 0.7335, 0.3664], ["O", "18f", 0.0343, 0.8548, 0.1243], ["O", "18f", 0.0897, 0.8488, 0.7211]], "relaxed_in": "r²SCAN+U (U = 1.7 eV on Mn)", "starting_structure": "a measured one from the Crystallography Open Database"}, "values": {"band_gap_eV": 5.51, "gap_type": "direct", "least_direct_gap_eV": 5.51, "sizes_of_the_largest_moments_within_atomic_spheres_μB": {"Mn": 4.28}}, "ground_state": {"method": "r²SCAN+U", "program": "dft", "energy_above_hull_meV_per_atom": 89, "band_gap_eV": 4.45, "magnetic_order": "antiferromagnetic"}, "run_times": {"this_property": ["HSE06 single point (60 atoms, 2×2×2 k-mesh, spin-polarised): 53 s on 16 vCPUs (AMD EPYC)."]}}